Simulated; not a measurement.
{"formula": "Nb3Fe8Ga", "space_group": "R3m", "property": "magnetic ground state among collinear orders", "method": {"name": "r²SCAN", "program": "dft", "known_error": "On metals of V to Ni other than oxides and halides in our tests, it told rightly whether a magnet has a net moment or is an antiferromagnet in 82 of 96, made strong magnets' net moments 14% too large on average, and gave moments to 13 of 22 that have no magnetic order. Its competing phases and elements may have used any of our builds. Put on one zero, their energies agreed within 0.13 meV per atom in nine of ten, but about one magnetic run in fifty ended in another state."}, "notes": ["The moments are spins alone, and a site's is that within a sphere whose radius is about 0.4 of its atom's shortest bond.", "A label such as Nb1 counts that element's sites, in the structure's order.", "The polarisation is averaged over about 0.1 eV.", "Moments that are too large can reverse the polarisation's sign, as they do in iron.", "r²SCAN puts the magnetic metals Cr, Fe and Co too low in energy beside many of their compounds, so one that has been made can seem unstable, most of all where that element is among its competing phases.", "In our tests r²SCAN made most magnetic metals' net moments too large, a few by over half. A weak moment can be several times too large, and even a large one may not be real."], "caution": "Some of these results are doubtful; see the notes after them.", "values": {"magnetic_order": "ferrimagnetic", "kind_of_order_is_decided_in_this_method": true, "net_moment_μB_per_formula_unit": 15.97, "magnetisation_T": 1.16, "site_moments_μB": {"Nb1": -0.84, "Nb2": -0.34, "Nb3": -0.5, "Fe1": 2.31, "Fe2": 2.5, "Fe3": 2.41, "Fe4": 2.4, "Ga": -0.07}, "spin_polarisation_at_fermi_level_percent": 26, "list_of_orders": [{"order": "parallel spins on Fe1, Fe2, Fe3 and Fe4 with Nb1 and Nb3 opposed", "energy_meV_per_magnetic_atom": 0}, {"order": "spins opposed in all of the Fe1–Fe4 pairs at 2.41 Å, none of the Fe1–Fe3 pairs at 2.41 Å, none of the Fe2–Fe3 pairs at 2.43 Å and none of the Fe2–Fe4 pairs at 2.43 Å", "energy_meV_per_magnetic_atom": 26}, {"order": "spins opposed in none of the Fe1–Fe4 pairs at 2.41 Å, none of the Fe1–Fe3 pairs at 2.41 Å, all of the Fe2–Fe3 pairs at 2.43 Å and none of the Fe2–Fe4 pairs at 2.43 Å", "energy_meV_per_magnetic_atom": 28}]}, "structure": {"cell": {"a": 4.831, "c": 23.72}, "sites": [["Nb", "3a", 0, 0, 0], ["Nb", "3a", 0, 0, 0.1269], ["Nb", "3a", 0, 0, 0.505], ["Fe", "3a", 0, 0, 0.3146], ["Fe", "3a", 0, 0, 0.8146], ["Fe", "9b", 0.1668, 0.8332, 0.3976], ["Fe", "9b", 0.1672, 0.8328, 0.8982], ["Ga", "3a", 0, 0, 0.6282]], "relaxed_in": "r²SCAN", "starting_structure": "a calculated one from the Alexandria database"}, "ground_state": {"method": "r²SCAN", "program": "dft", "energy_above_hull_meV_per_atom": 62}, "notes_on_the_results": {"notes": ["By their coarse meshes of k-points, the list's energies can be several meV off.", "This is the lowest state found from 26 collinear starts. The list's distances and energies, per Fe, are from rougher runs with fewer k-points, on the structure relaxed from parallel spins. With the two compared states relaxed and with the full k-points, the best other state of short period whose large spins aren't parallel (spins opposed in all of the Fe1–Fe4 pairs at 2.41 Å, none of Fe1–Fe3 at 2.41 Å, none of Fe2–Fe3 at 2.43 Å and all of Fe2–Fe4 at 2.43 Å) lies 46 meV per Fe higher. An order that turns over less often, as with two layers up and two down, or unevenly, as with one spin in four, lies closer to parallel spins, at +23 meV per Fe with the full k-points, but isn't counted as the best other state. At least one more order whose period is longer than the shortest in its direction lies closer too, and isn't counted either. The list leaves out further states, from +32 up."]}}